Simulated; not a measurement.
{"formula": "CeNi4PdH7", "space_group": "F-43m", "property": "band gap", "method": {"name": "HSE06, without phonons or spin–orbit coupling", "program": "dft", "known_error": "In our tests HSE06 closed several narrow gaps, of up to 0.3 eV, and an optical one of 0.75 eV. A zero can also be false where the real crystal has a lower symmetry."}, "notes": ["The remaining notes are on the crystal's structure and ground state.", "r²SCAN leaves the 4f electron of trivalent Ce at the Fermi level, which can make an insulator a metal. A partly filled 4f shell has several states in r²SCAN, and a calculation can end in one that is up to 0.1 eV per atom above the lowest.", "r²SCAN can give a metal moments that are too large, or that the real one lacks, and can choose the wrong order."], "caution": "Some of these results are doubtful; see the notes after them.", "structure": {"cell": {"a": 7.547}, "sites": [["Ce", "4a", 0, 0, 0], ["Ni", "16e", 0.6244, 0.6244, 0.6244], ["Pd", "4c", 0.25, 0.25, 0.25], ["H", "4b", 0.5, 0.5, 0.5], ["H", "24g", 0, 0.25, 0.25]], "relaxed_in": "r²SCAN", "starting_structure": "a calculated one, made by putting other elements into a structure from the Materials Project or the Crystallography Open Database and relaxing it with the learned potential PET-OMat"}, "values": {"band_gap_eV": 0.0}, "ground_state": {"method": "r²SCAN", "program": "dft", "energy_above_hull_meV_per_atom": 32, "band_gap_eV": 0.0, "magnetic_order": "ferromagnetic", "kind_of_order_is_decided_in_this_method": false}, "notes_on_the_results": {"notes": ["The valence and conduction bands overlap, by at least 0.45 eV.", "Neither spin has a gap at the Fermi level in HSE06.", "HSE06's state is the lower of two that were found with the d or f orbitals filled differently, by 98 meV per atom.", "The remaining notes are on the crystal's structure and ground state.", "The magnetic order is undecided, since the lowest states are too close to rank with confidence."]}, "run_times": {"this_property": ["HSE06 single point with band energies, 2 runs (13 atoms, 5×5×5 k-mesh, bands at 5 k-points, spin-polarised): 2.0 to 3.0 min each on 16 vCPUs (Intel Xeon).", "PBEsol+U single point, 2 runs (13 atoms, 3×3×3 k-mesh, spin-polarised): 7 to 8 s each on 4 vCPUs (Intel Xeon).", "PBEsol+U search for the lowest filling of the orbitals (13 atoms, 3×3×3 k-mesh, spin-polarised, light settings): 7 s on 4 vCPUs (Intel Xeon).", "Together these used 81 vCPU-minutes."]}}